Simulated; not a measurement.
{"formula": "Y2CuAl8", "space_group": "P4/mmm", "property": "Bader charges", "method": {"name": "r²SCAN, with Bader's analysis of the density", "program": "our DFT code", "known_error": "In our tests on over 100 crystals, our DFT code's and VASP's mean charges of an element differed by 0.01 e in the median, and by about 0.3 e at most, in perchlorates, where our DFT code's match a calculation with all the electrons."}, "notes": ["Sites are numbered by element in the order of the structure's list, and are given only where an element's atoms differ by 0.05 e or more.", "A Bader charge is not an oxidation state: in a salt it's usually smaller, and in an alloy it also counts how the atoms share the space.", "Our own script averages the atoms' charges, and gives any maximum of the density on a bond between two like atoms of a non-metal or metalloid to those atoms.", "Electrons between the atoms, as in an electride, count as an atom's unless the density has a maximum there."], "structure": {"cell": {"a": 4.269, "c": 11.014}, "sites": [["Y", "2g", 0, 0, 0.3102], ["Cu", "1a", 0, 0, 0], ["Al", "2e", 0, 0.5, 0.5], ["Al", "2h", 0.5, 0.5, 0.303], ["Al", "4i", 0, 0.5, 0.1222]], "relaxed_in": "r²SCAN", "starting_structure": "a calculated one from the Alexandria database"}, "values": {"mean_charges_e": {"Y": 1.26, "Cu": -2.45, "Al": -0.01}, "charges_of_unlike_sites_e": {"Al1": -0.45, "Al2": -0.33, "Al3": 0.37}, "mean_basin_volumes_Å3": {"Y": 15.5, "Cu": 24.8, "Al": 18.1}}, "ground_state": {"method": "r²SCAN", "program": "our DFT code", "energy_above_hull_meV_per_atom": 51, "magnetic_order": "none"}, "run_times": {"this_property": ["Our DFT code, r²SCAN single point with Bader charges (11 atoms, 432 k-points): 18 s on 4 vCPUs (AMD EPYC)."]}}